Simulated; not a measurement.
{"material": "amorphous SiO₂/largely crystalline HfO₂ with an oxide layer of 75% P and 25% Ti", "family": "dipole layers between amorphous silica and largely crystalline hafnia", "design": {"dopant": "P", "codopant": "Ti", "share": 25}, "added_cations_1e14_per_cm2": {"P": 5.44, "Ti": 1.81}, "method": "Learned potentials made this structure. NEP89 quenched the two films, and PET-MAD relaxed them, and then, with every mass set to 25 u, melted the middle of the stack at 5000 K, held it at 3200 K for 4.5 ps, cooled it to 1400 K in 9 ps and then to 100 K, and relaxed it. r²SCAN at 500 eV (PAW, Γ point, dipole correction) then relaxed it for up to 12 steps, towards 0.12 eV/Å. Atoms tagged 0 stayed where the potentials put them, and those tagged 2 moved as one body. The undoped stacks' and crystalline oxides' values were calculated beforehand in the DFT code, with the same PAW files. A threshold shift is the vacuum step of a blank, which is the same stack with a layer of HfO₂, less this stack's. Each film's order is measured by the strongest Bragg peak of its outermost 12 cations, which is 1 in a perfect crystal. With only that many atoms, even a glass has a sizeable peak by chance. They are mostly atoms that are held during the melt, so either film can be less ordered nearer the layer. A cell counts only if a chain of bonds to oxygen joins the silica to the hafnia. By our own rule, a bond is within 1.25 times the sum of two covalent radii, or 3.1 Å for Ag, Cd, Hg, Tl, Pb, Bi and Po. This test wasn't applied to the blank's cells, or to those of the check against measurements. In trials with P alone, no chain of bonds joined the silica to the hafnia in 3 of 16 cells. The shift of such a cell is that of two separate faces with the oxide between them, and not of a bonded gate stack.", "check_against_measurements": "This method missed its check: for six elements, differences between mean shifts were 0.32 V off, where 0.25 was allowed and predicting no change gives 0.44. That supports a large change's direction, and not its size. The other quantities are unchecked. No measured shift was compared for P. Measured with Ti alone, in other stacks: about +0.25 V for 1 nm of its oxide (Maeng et al., Applied Physics Letters 96, 082905, 2010).", "limits": "There is no silicon channel, gate metal or fixed charge, and the layer was put at the interface by hand. The potentials have no explicit long-range electrostatics. PET-MAD's energies favour large dipoles more than r²SCAN's do, so it probably exaggerates differences between layers. The slab's free faces can set its gap. The melt's height is fixed by an assumed volume for each oxide, which the added thickness mostly repeats.", "zero_of_the_shifts": "The blank only adds HfO₂ to HfO₂, which should shift nothing, yet its vacuum step lies 0.26 ± 0.05 V from that of the stack with no layer, for an unknown cause. So the zero of these shifts is unsure by about that much, and those from the blank were mostly more negative than the measured ones.", "threshold_shift_of_all_cells_V": {"mean": -0.419, "standard_error": 0.09, "cells": 112, "mean_from_the_stack_with_no_layer": -0.178}, "r2SCAN": {"vacuum_step_hafnia_less_silica_eV": -1.006, "slab_gap_eV": 3.452, "highest_filled_state_shares": {"O": 0.93, "Si": 0.0, "Hf": 0.06, "P": 0.0, "Ti": 0.0}, "lowest_empty_state_shares": {"O": 0.22, "Si": 0.01, "Hf": 0.02, "P": 0.0, "Ti": 0.75}, "threshold_shift_V": 0.055, "largest_force_left_eV_per_angstrom": 0.797, "dopants": {"P": {"effective_coordination_number": 3.91, "oxygen_bond_angstrom": 1.536, "share_of_its_oxygens_on_Si": 0.23, "share_of_its_oxygens_on_Hf": 0.59}, "Ti": {"effective_coordination_number": 4.69, "oxygen_bond_angstrom": 1.871, "share_of_its_oxygens_on_Si": 0.38, "share_of_its_oxygens_on_Hf": 0.38}}, "strongest_Bragg_peak_of_the_outermost": {"Hf": 1.0, "Si": 0.57}, "fewest_bonds_to_cut_to_part_the_films": 7, "Si_O_Si_bridges": 44, "oxygens_on_one_Si": 8, "O_O_bonds": 0}, "structure_from_the_learned_potentials": {"cell_angstrom": [10.5, 10.5, 30.0], "elements": "O O O O Si O O Si O O O Si O O Si O O Si O O O O O O O O O O Si O Si O Si O O Si O Si O O O O Si O Si O O Si O O Si Si Si O O Si O O O O O Si Si O Si Si O Si Si Si O O O O O O O O O O Hf Hf Hf Hf Hf O Hf O O Hf Hf O O O O O O O O Hf O O O Hf Hf O Hf O O Hf Hf O Hf O O Hf O O O O O O Hf O O Hf Hf Hf O O Hf Hf Hf O Hf O O O O O O O O O O O O O P P O O P P P Ti O O Ti P O O O O O O O O O O O", "tags": "010000101011000010001100101101100111011101101010101010001111111000110110212121212221211122121222221122121221111222212111122112112111222211111221111111111111111111111111111", "positions_angstrom": [[1.927, 1.31, 7.746], [0.38, 6.916, 12.08], [3.949, 4.829, 5.975], [0.362, 1.265, 5.625], [1.901, 1.433, 6.113], [4.692, 8.739, 5.491], [8.267, 5.096, 12.337], [2.369, 4.428, 6.105], [1.166, 1.393, 12.039], [0.579, 6.617, 7.549], [3.961, 5.841, 11.669], [4.504, 1.917, 13.336], [9.398, 4.539, 7.326], [5.057, 4.369, 8.176], [8.849, 8.543, 6.171], [2.846, 0.21, 5.599], [2.324, 7.304, 10.389], [0.757, 1.27, 8.863], [10.086, 7.746, 5.45], [2.122, 8.178, 5.97], [9.416, 10.49, 11.724], [8.145, 6.688, 10.014], [7.41, 8.107, 5.538], [7.438, 3.297, 8.551], [4.396, 1.121, 11.921], [5.612, 6.641, 6.785], [4.752, 7.851, 9.628], [4.423, 8.356, 12.107], [5.364, 5.053, 6.745], [1.888, 7.644, 13.993], [3.381, 4.549, 12.457], [6.166, 9.104, 7.609], [8.04, 3.655, 7.074], [2.468, 3.695, 11.442], [0.361, 5.45, 9.7], [8.793, 8.038, 9.352], [9.86, 1.13, 8.058], [0.516, 0.036, 11.447], [5.486, 9.933, 16.259], [0.718, 2.618, 9.777], [2.357, 2.89, 5.552], [7.957, 9.285, 9.957], [7.392, 5.88, 11.233], [6.804, 4.389, 6.264], [1.073, 2.877, 11.35], [1.598, 4.3, 7.561], [8.314, 0.521, 15.712], [5.981, 8.136, 6.301], [7.019, 1.018, 11.022], [1.528, 5.65, 5.35], [5.439, 1.166, 10.672], [9.491, 1.085, 6.471], [6.074, 3.789, 9.301], [8.904, 10.156, 6.019], [3.611, 9.394, 7.797], [0.962, 7.053, 6.032], [4.499, 3.528, 13.053], [10.33, 8.052, 9.859], [6.419, 4.853, 10.454], [0.902, 0.023, 9.874], [5.252, 2.586, 9.963], [7.881, 10.184, 11.306], [5.92, 8.249, 12.757], [8.875, 8.168, 7.745], [4.966, 9.235, 8.688], [0.256, 5.11, 8.064], [6.529, 6.898, 12.147], [0.758, 6.872, 10.448], [3.306, 9.262, 6.198], [3.868, 7.332, 10.929], [5.073, 10.483, 9.66], [8.444, 2.309, 6.251], [2.642, 6.552, 24.588], [2.673, 8.547, 20.968], [2.638, 1.303, 24.59], [7.73, 9.992, 18.635], [6.14, 8.992, 24.646], [9.475, 4.986, 20.892], [4.387, 1.342, 22.636], [2.524, 4.932, 13.83], [9.64, 5.181, 23.116], [4.39, 2.596, 24.22], [0.891, 7.844, 24.218], [9.706, 6.233, 19.347], [7.889, 7.845, 24.218], [10.464, 2.546, 20.065], [0.699, 8.875, 20.486], [1.137, 10.21, 19.158], [7.889, 1.345, 22.635], [0.89, 2.594, 24.219], [1.59, 2.8, 21.023], [2.64, 8.993, 24.65], [6.246, 0.149, 21.058], [0.892, 4.066, 22.83], [0.886, 1.344, 22.634], [2.64, 3.744, 24.648], [9.639, 6.549, 24.588], [7.887, 6.595, 22.633], [5.688, 5.442, 20.773], [9.926, 9.691, 15.498], [6.138, 6.551, 24.588], [9.64, 3.74, 24.641], [2.952, 1.422, 20.335], [2.642, 10.431, 23.121], [2.183, 7.596, 17.2], [6.14, 1.302, 24.59], [6.14, 5.181, 23.117], [8.207, 7.174, 18.251], [9.362, 7.834, 20.45], [7.761, 9.278, 20.441], [5.168, 1.809, 20.541], [7.89, 9.318, 22.83], [6.14, 10.431, 23.12], [9.64, 8.989, 24.641], [6.14, 3.743, 24.645], [8.622, 3.255, 19.98], [4.388, 6.592, 22.631], [6.389, 2.411, 16.291], [3.307, 8.837, 18.291], [6.218, 7.652, 16.819], [6.074, 8.153, 20.464], [4.39, 4.066, 22.831], [4.39, 7.843, 24.218], [7.011, 9.41, 12.449], [8.347, 3.56, 15.209], [7.89, 2.596, 24.219], [6.711, 0.745, 17.52], [7.515, 3.961, 17.046], [4.39, 9.316, 22.831], [7.898, 2.29, 18.277], [2.934, 0.239, 18.56], [4.342, 7.402, 20.68], [9.642, 10.431, 23.118], [0.894, 9.317, 22.832], [2.64, 5.181, 23.118], [7.889, 4.067, 22.829], [6.793, 2.86, 20.648], [8.976, 4.556, 18.394], [7.785, 5.88, 16.148], [0.951, 7.158, 18.875], [9.643, 10.18, 21.07], [9.64, 1.299, 24.591], [0.889, 6.592, 22.634], [0.119, 4.778, 14.602], [0.823, 0.889, 15.096], [2.66, 1.208, 16.762], [2.422, 4.54, 21.081], [3.907, 7.892, 15.957], [5.279, 8.494, 15.849], [7.757, 7.233, 16.805], [5.878, 1.446, 13.968], [6.134, 4.844, 18.293], [5.1, 4.918, 19.436], [2.095, 1.658, 15.417], [0.827, 8.071, 13.082], [9.176, 3.929, 13.399], [3.17, 1.532, 14.294], [10.069, 8.659, 13.798], [7.506, 1.903, 14.726], [1.552, 4.74, 15.029], [8.534, 8.305, 16.054], [8.451, 2.276, 13.183], [5.033, 0.888, 18.699], [4.088, 6.088, 19.103], [0.855, 8.842, 16.533], [1.895, 5.661, 16.184], [1.265, 9.27, 12.145], [5.809, 8.229, 14.4], [0.004, 3.702, 12.176], [4.438, 3.556, 19.556], [1.836, 3.219, 15.569]]}, "structure_after_r2SCAN": {"cell_angstrom": [10.5, 10.5, 30.0], "elements": "O O O O Si O O Si O O O Si O O Si O O Si O O O O O O O O O O Si O Si O Si O O Si O Si O O O O Si O Si O O Si O O Si Si Si O O Si O O O O O Si Si O Si Si O Si Si Si O O O O O O O O O O Hf Hf Hf Hf Hf O Hf O O Hf Hf O O O O O O O O Hf O O O Hf Hf O Hf O O Hf Hf O Hf O O Hf O O O O O O Hf O O Hf Hf Hf O O Hf Hf Hf O Hf O O O O O O O O O O O O O P P O O P P P Ti O O Ti P O O O O O O O O O O O", "tags": "010000101011000010001100101101100111011101101010101010001111111000110110212121212221211122121222221122121221111222212111122112112111222211111221111111111111111111111111111", "positions_angstrom": [[1.927, 1.31, 7.746], [0.4, 6.965, 12.055], [3.949, 4.829, 5.975], [0.362, 1.265, 5.625], [1.901, 1.433, 6.113], [4.692, 8.739, 5.491], [8.418, 5.202, 12.224], [2.369, 4.428, 6.105], [1.193, 1.431, 12.032], [0.579, 6.617, 7.549], [4.042, 5.812, 11.563], [4.719, 1.935, 13.288], [9.398, 4.539, 7.326], [5.057, 4.369, 8.176], [8.849, 8.543, 6.171], [2.846, 0.21, 5.599], [2.345, 7.268, 10.352], [0.757, 1.27, 8.863], [10.086, 7.746, 5.45], [2.122, 8.178, 5.97], [9.468, 10.494, 11.733], [8.127, 6.745, 9.954], [7.41, 8.107, 5.538], [7.438, 3.297, 8.551], [4.512, 1.096, 11.912], [5.612, 6.641, 6.785], [4.768, 7.833, 9.574], [4.438, 8.352, 12.028], [5.364, 5.053, 6.745], [2.06, 7.6, 13.849], [3.545, 4.494, 12.353], [6.166, 9.104, 7.609], [8.04, 3.655, 7.074], [2.678, 3.573, 11.352], [0.358, 5.451, 9.691], [8.833, 8.072, 9.337], [9.86, 1.13, 8.058], [0.567, 0.06, 11.446], [5.624, 10.167, 16.026], [0.751, 2.627, 9.758], [2.357, 2.89, 5.552], [8.059, 9.378, 9.867], [7.43, 5.914, 11.178], [6.804, 4.389, 6.264], [1.203, 2.898, 11.304], [1.598, 4.3, 7.561], [8.552, 0.771, 15.551], [5.981, 8.136, 6.301], [7.11, 1.091, 10.925], [1.528, 5.65, 5.35], [5.511, 1.177, 10.636], [9.491, 1.085, 6.471], [6.082, 3.797, 9.296], [8.904, 10.156, 6.019], [3.611, 9.394, 7.797], [0.962, 7.053, 6.032], [4.713, 3.539, 12.96], [10.368, 8.056, 9.832], [6.465, 4.848, 10.446], [0.921, 0.033, 9.868], [5.258, 2.587, 9.934], [7.951, 10.245, 11.223], [5.95, 8.285, 12.63], [8.875, 8.168, 7.745], [4.966, 9.235, 8.688], [0.256, 5.11, 8.064], [6.553, 6.9, 12.108], [0.774, 6.868, 10.432], [3.306, 9.262, 6.198], [3.891, 7.308, 10.872], [5.121, 10.475, 9.655], [8.444, 2.309, 6.251], [2.81, 7.071, 24.141], [2.887, 9.572, 20.423], [2.806, 1.822, 24.144], [7.931, 10.287, 18.24], [6.308, 9.511, 24.199], [9.615, 5.412, 20.563], [4.555, 1.861, 22.189], [2.7, 4.875, 13.725], [9.808, 5.7, 22.669], [4.558, 3.114, 23.774], [1.059, 8.363, 23.771], [9.821, 6.598, 19.025], [8.057, 8.364, 23.771], [10.478, 2.99, 19.782], [0.757, 9.296, 20.138], [1.122, 10.436, 18.617], [8.057, 1.864, 22.189], [1.058, 3.113, 23.772], [1.68, 3.313, 20.59], [2.808, 9.512, 24.203], [6.466, 0.673, 20.621], [1.059, 4.585, 22.383], [1.054, 1.862, 22.187], [2.808, 4.263, 24.201], [9.806, 7.068, 24.141], [8.055, 7.113, 22.186], [5.466, 6.017, 20.017], [10.145, 9.804, 15.465], [6.306, 7.07, 24.141], [9.808, 4.259, 24.194], [2.992, 1.813, 20.073], [2.81, 10.95, 22.674], [2.443, 7.56, 17.034], [6.308, 1.821, 24.144], [6.308, 5.7, 22.67], [8.237, 7.425, 18.006], [9.459, 8.229, 20.076], [7.88, 9.685, 20.055], [5.221, 2.296, 20.153], [8.057, 9.837, 22.383], [6.308, 10.95, 22.674], [9.808, 9.508, 24.195], [6.308, 4.262, 24.198], [8.595, 3.652, 19.808], [4.556, 7.111, 22.184], [6.532, 2.63, 16.017], [3.634, 8.848, 18.192], [6.247, 7.86, 16.641], [6.097, 8.643, 19.97], [4.558, 4.584, 22.384], [4.557, 8.362, 23.771], [7.016, 9.44, 12.271], [8.5, 3.777, 15.018], [8.058, 3.114, 23.772], [6.751, 1.034, 17.288], [7.568, 4.242, 16.781], [4.558, 9.835, 22.385], [7.79, 2.633, 18.182], [3.067, 0.263, 18.63], [4.385, 7.918, 19.965], [9.809, 10.95, 22.672], [1.062, 9.836, 22.385], [2.808, 5.699, 22.671], [8.057, 4.586, 22.382], [6.672, 3.547, 20.443], [8.932, 4.881, 18.187], [7.886, 6.153, 15.856], [1.146, 7.419, 18.732], [9.778, 10.618, 20.627], [9.808, 1.818, 24.144], [1.057, 7.111, 22.187], [0.327, 4.79, 14.58], [1.079, 0.923, 15.048], [2.898, 1.213, 16.748], [2.563, 5.048, 20.63], [3.951, 8.22, 15.742], [5.358, 8.732, 15.659], [7.796, 7.482, 16.56], [6.153, 1.482, 13.791], [5.98, 5.167, 17.65], [4.926, 5.286, 18.766], [2.351, 1.67, 15.416], [0.955, 8.093, 13.034], [9.387, 4.088, 13.288], [3.434, 1.569, 14.296], [10.255, 8.715, 13.801], [7.751, 2.062, 14.544], [1.772, 4.72, 14.954], [8.54, 8.593, 15.848], [8.74, 2.432, 13.018], [5.097, 1.146, 18.447], [3.856, 6.35, 18.317], [0.992, 8.771, 16.378], [2.15, 5.685, 16.063], [1.362, 9.296, 12.089], [5.9, 8.364, 14.256], [0.27, 3.894, 12.101], [4.38, 3.888, 19.005], [2.073, 3.24, 15.551]]}, "notes_on_the_results": {"note": "This is one small cell. Its step scatters from cell to cell by 0.6 to 1.2 V, depending on the layer, so only the mean of many is a prediction. A state's shares are as the DFT code divides it among the atoms, and another division would give other shares. In 32 of the 112 cells in the mean, cutting 3 bonds or fewer would part the two films. The other 80 have a mean shift of −0.44 ± 0.11 V."}, "run_times": ["melt and quench of 2 cells with the learned potential PET-MAD, 64 runs (171 atoms): 2,286 to 6,537 s each on 4 vCPUs (AMD EPYC, Intel Xeon).", "r²SCAN relaxation, 127 runs (171 atoms): 95 to 1,172 s each on 16 vCPUs (AMD EPYC, Intel Xeon).", "HSE06 single point, 3 runs (171 atoms): 509 to 821 s each on 16 vCPUs (AMD EPYC, Intel Xeon)."]}